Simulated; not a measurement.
{"material": "Al₀.₀₆₂₅Ga₀.₉₃₇₅N/In₀.₁₂₅Ga₀.₈₇₅N on GaN(10−10)", "family": "junctions of wurtzite nitrides and oxides", "design": {"substrate": "GaN", "face": "10-10", "first": "Al0.0625Ga0.9375N", "second": "In0.125Ga0.875N"}, "junction": "Al₀.₀₆₂₅Ga₀.₉₃₇₅N/In₀.₁₂₅Ga₀.₈₇₅N on GaN(10−10)", "substrate": "GaN", "face": "10-10", "method": "VASP. Each layer is strained to the substrate's lattice and relaxed in r²SCAN+rVV10. Its band edges are HSE06's, plus the shift that spin–orbit coupling gives the valence edge in r²SCAN. A superlattice of the two, relaxed in r²SCAN, lines them up. An alloy's conduction edge is the centre of its lowest unfolded valley.", "check_against_measurements": {"summary": "Against ten measured wurtzite junctions, all with GaN or ZnO as one side, changes in the barrier for holes were worse than predicting none. That comes from ScAlN on GaN, which missed a second-hand value (Jin et al., 2020, as quoted by Lonergan et al., 2026) by 0.79 eV. Our DFT code gives the same barrier within 0.01, and the cause is unchecked. Scandium was left out of these rules after that was seen. The other nine missed by 0.07 on average, where their measured barriers average only 0.11 and none is over 0.25, so they miss the bar too. Of four barriers for electrons, two came out at about half the measured value, and one at over twice it. Larger barriers are unchecked, and the gaps weren't scored.", "properties": {"barrier for electrons": {"bar": "missed, with only four measured junctions against the six needed, which were 0.18 eV off on barriers that average 0.33", "least_change_taken_as_resolved": "0.35 eV"}, "barrier for holes": {"bar": "missed, with an error in a change of 0.25 eV, or 0.09 without one junction with scandium, where predicting no change has 0.17 and the bar is half of that", "least_change_taken_as_resolved": "0.35 eV"}}, "failed": {"barrier for holes, counting one junction with scandium, which was then left out of the family": "an error in a change of 0.25 eV, against a bar of 0.09 and 0.17 for predicting no change"}}, "limits": "The atoms are at rest and the interfaces abrupt. Each layer is taken as coherent and uniform, whether or not it could be grown so. This method's gaps are mostly too small, by up to about 0.3 eV in cubic III–V compounds, 0.5 in cubic II–VI ones and 0.9 in ZnO, so it can close a narrow gap that is really open. An alloy's small cell can split its top valence bands without any strain, which lifts its valence edge. The small cell also mixes the valleys, so the conduction edge can lie 0.3 eV above the cell's lowest level, and is then uncertain by about 0.1.", "definition": "A barrier is the step in energy that a carrier meets in passing from the first layer into the second, as the mean of the superlattice's two interfaces. For electrons it is the second layer's conduction edge less the first's, and for holes the first layer's valence edge less the second's.", "barriers_eV": {"HSE06": {"electrons": -0.367, "holes": -0.173}, "HSE06 with spin–orbit coupling": {"electrons": -0.367, "holes": -0.188}}, "alignment_as_calculated": "of type I, with both carriers in the second layer, though its smaller barrier is near enough to zero for the method's error to change the type", "first_layer": {"material": "Al0.0625Ga0.9375N", "cell": "one special quasirandom structure of 32 atoms", "unstrained_a_by_Vegards_law_A": 3.177, "mean_strain_in_plane_percent": 0.2, "strain_along_growth_axis_percent": -0.16, "mean_tensile_stress_in_plane_GPa": 0.8, "mean_bond_lengths_A": {"Al–N": 1.897, "Ga–N": 1.948}, "band_gap_eV": {"HSE06": 3.323, "HSE06 with spin–orbit coupling": 3.323}, "HSE06_valleys_above_conduction_edge_eV": {"Γ": [0.0], "U": [2.1, 2.09, 2.1], "K": [2.95], "M": [3.07, 3.01, 3.07]}, "r2SCAN_splitting_of_top_two_valence_bands_by_strain_and_the_cells_low_symmetry_eV": 0.019, "structure_before_relaxing": {"cell_A": [[10.362, 0.0, 0.0], [0.0, 6.364, 0.0], [0.0, -3.182, 5.496]], "symbols": ["Al", "N", "Ga", "N", "Ga", "N", "Ga", "N", "Ga", "N", "Ga", "N", "Ga", "N", "Ga", "N", "Ga", "N", "Ga", "N", "Ga", "N", "Ga", "N", "Ga", "N", "Ga", "N", "Ga", "N", "Ga", "N"], "positions_A": [[1.295, 0.0, 1.832], [3.238, 0.0, 1.832], [3.886, 1.591, 0.916], [0.648, 1.591, 0.916], [1.295, -1.591, 4.58], [3.238, -1.591, 4.58], [3.886, 0.0, 3.664], [0.648, 0.0, 3.664], [1.295, 3.182, 1.832], [3.238, 3.182, 1.832], [3.886, 4.773, 0.916], [0.648, 4.773, 0.916], [1.295, 1.591, 4.58], [3.238, 1.591, 4.58], [3.886, 3.182, 3.664], [0.648, 3.182, 3.664], [6.476, 0.0, 1.832], [8.419, 0.0, 1.832], [9.067, 1.591, 0.916], [5.829, 1.591, 0.916], [6.476, -1.591, 4.58], [8.419, -1.591, 4.58], [9.067, 0.0, 3.664], [5.829, 0.0, 3.664], [6.476, 3.182, 1.832], [8.419, 3.182, 1.832], [9.067, 4.773, 0.916], [5.829, 4.773, 0.916], [6.476, 1.591, 4.58], [8.419, 1.591, 4.58], [9.067, 3.182, 3.664], [5.829, 3.182, 3.664]]}, "structure_after_relaxing": {"cell_A": [[10.362, 0.0, 0.0], [0.0, 6.364, 0.0], [0.0, -3.182, 5.494]], "symbols": ["Al", "N", "Ga", "N", "Ga", "N", "Ga", "N", "Ga", "N", "Ga", "N", "Ga", "N", "Ga", "N", "Ga", "N", "Ga", "N", "Ga", "N", "Ga", "N", "Ga", "N", "Ga", "N", "Ga", "N", "Ga", "N"], "positions_A": [[1.287, 0.0, 1.831], [3.186, -0.0, 1.83], [3.873, 1.585, 0.92], [0.671, 1.556, 0.938], [1.29, -1.59, 4.579], [3.242, -1.591, 4.577], [3.873, -0.0, 3.656], [0.671, 0.0, 3.624], [1.29, 3.182, 1.829], [3.242, 3.182, 1.83], [3.873, 4.779, 0.92], [0.671, 4.808, 0.938], [1.29, 1.59, 4.579], [3.242, 1.591, 4.577], [3.882, 3.182, 3.663], [0.65, 3.182, 3.664], [6.473, 0.0, 1.831], [8.422, -0.0, 1.83], [9.073, 1.588, 0.918], [5.827, 1.589, 0.919], [6.472, -1.589, 4.579], [8.428, -1.588, 4.579], [9.073, -0.0, 3.661], [5.827, 0.0, 3.662], [6.472, 3.182, 1.829], [8.428, 3.182, 1.826], [9.073, 4.776, 0.918], [5.827, 4.775, 0.919], [6.472, 1.589, 4.579], [8.428, 1.588, 4.579], [9.063, 3.182, 3.663], [5.836, 3.182, 3.664]]}}, "second_layer": {"material": "In0.125Ga0.875N", "cell": "one special quasirandom structure of 32 atoms", "unstrained_a_by_Vegards_law_A": 3.227, "mean_strain_in_plane_percent": -1.34, "strain_along_growth_axis_percent": 0.98, "mean_tensile_stress_in_plane_GPa": -5.3, "mean_bond_lengths_A": {"Ga–N": 1.946, "In–N": 2.091}, "band_gap_eV": {"HSE06": 2.783, "HSE06 with spin–orbit coupling": 2.769}, "HSE06_valleys_above_conduction_edge_eV": {"Γ": [0.0], "U": [2.37, 2.46, 2.37], "M": [3.15, 3.55, 3.15], "K": [3.44]}, "r2SCAN_splitting_of_top_two_valence_bands_by_strain_and_the_cells_low_symmetry_eV": 0.092, "structure_before_relaxing": {"cell_A": [[10.362, 0.0, 0.0], [0.0, 6.364, 0.0], [0.0, -3.182, 5.635]], "symbols": ["In", "N", "Ga", "N", "Ga", "N", "In", "N", "Ga", "N", "Ga", "N", "Ga", "N", "Ga", "N", "Ga", "N", "Ga", "N", "Ga", "N", "Ga", "N", "Ga", "N", "Ga", "N", "Ga", "N", "Ga", "N"], "positions_A": [[1.295, 0.0, 1.878], [3.238, 0.0, 1.878], [3.886, 1.591, 0.939], [0.648, 1.591, 0.939], [1.295, -1.591, 4.696], [3.238, -1.591, 4.696], [3.886, 0.0, 3.756], [0.648, 0.0, 3.756], [1.295, 3.182, 1.878], [3.238, 3.182, 1.878], [3.886, 4.773, 0.939], [0.648, 4.773, 0.939], [1.295, 1.591, 4.696], [3.238, 1.591, 4.696], [3.886, 3.182, 3.756], [0.648, 3.182, 3.756], [6.476, 0.0, 1.878], [8.419, 0.0, 1.878], [9.067, 1.591, 0.939], [5.829, 1.591, 0.939], [6.476, -1.591, 4.696], [8.419, -1.591, 4.696], [9.067, 0.0, 3.756], [5.829, 0.0, 3.756], [6.476, 3.182, 1.878], [8.419, 3.182, 1.878], [9.067, 4.773, 0.939], [5.829, 4.773, 0.939], [6.476, 1.591, 4.696], [8.419, 1.591, 4.696], [9.067, 3.182, 3.756], [5.829, 3.182, 3.756]]}, "structure_after_relaxing": {"cell_A": [[10.362, 0.0, 0.0], [0.0, 6.364, 0.0], [0.0, -3.182, 5.644]], "symbols": ["In", "N", "Ga", "N", "Ga", "N", "In", "N", "Ga", "N", "Ga", "N", "Ga", "N", "Ga", "N", "Ga", "N", "Ga", "N", "Ga", "N", "Ga", "N", "Ga", "N", "Ga", "N", "Ga", "N", "Ga", "N"], "positions_A": [[1.257, -0.0, 1.882], [3.356, -0.0, 1.784], [3.91, 1.598, 0.923], [0.583, 1.696, 0.879], [1.242, -1.6, 4.724], [3.18, -1.683, 4.78], [3.922, 0.0, 3.783], [0.6, 0.0, 3.869], [1.284, 3.182, 1.872], [3.254, 3.182, 1.893], [3.91, 4.765, 0.923], [0.583, 4.668, 0.879], [1.242, 1.6, 4.724], [3.18, 1.683, 4.78], [3.854, 3.182, 3.774], [0.648, 3.182, 3.734], [6.509, 0.0, 1.859], [8.462, 0.0, 1.884], [9.026, 1.614, 0.931], [5.864, 1.597, 0.916], [6.507, -1.613, 4.706], [8.437, -1.611, 4.714], [9.019, -0.0, 3.779], [6.028, -0.0, 3.747], [6.459, 3.182, 1.891], [8.397, 3.182, 1.906], [9.026, 4.75, 0.931], [5.864, 4.767, 0.916], [6.507, 1.613, 4.706], [8.437, 1.611, 4.714], [9.064, 3.182, 3.749], [5.817, 3.182, 3.752]]}}, "superlattice_before_relaxing": {"cell_A": [[10.362, 0.0, 0.0], [0.0, 6.364, 0.0], [0.0, 0.0, 22.276]], "symbols": ["Al", "N", "Ga", "N", "Ga", "N", "Ga", "N", "Ga", "N", "Ga", "N", "Ga", "N", "Ga", "N", "Ga", "N", "Ga", "N", "Ga", "N", "Ga", "N", "Ga", "N", "Ga", "N", "Ga", "N", "Ga", "N", "Al", "N", "Ga", "N", "Ga", "N", "Ga", "N", "Ga", "N", "Ga", "N", "Ga", "N", "Ga", "N", "Ga", "N", "Ga", "N", "Ga", "N", "Ga", "N", "Ga", "N", "Ga", "N", "Ga", "N", "Ga", "N", "In", "N", "Ga", "N", "Ga", "N", "In", "N", "Ga", "N", "Ga", "N", "Ga", "N", "Ga", "N", "Ga", "N", "Ga", "N", "Ga", "N", "Ga", "N", "Ga", "N", "Ga", "N", "Ga", "N", "Ga", "N", "In", "N", "Ga", "N", "Ga", "N", "In", "N", "Ga", "N", "Ga", "N", "Ga", "N", "Ga", "N", "Ga", "N", "Ga", "N", "Ga", "N", "Ga", "N", "Ga", "N", "Ga", "N", "Ga", "N", "Ga", "N"], "positions_A": [[1.287, -0.0, 1.831], [3.186, -0.0, 1.83], [3.873, 1.585, 0.92], [0.671, 1.556, 0.938], [1.29, 4.774, 4.579], [3.242, 4.773, 4.577], [3.873, -0.0, 3.656], [0.671, 0.0, 3.624], [1.29, 3.182, 1.829], [3.242, 3.182, 1.83], [3.873, 4.779, 0.92], [0.671, 4.808, 0.938], [1.29, 1.59, 4.579], [3.242, 1.591, 4.577], [3.882, 3.182, 3.663], [0.65, 3.182, 3.664], [6.473, 0.0, 1.831], [8.422, 6.364, 1.83], [9.073, 1.588, 0.918], [5.827, 1.589, 0.919], [6.472, 4.775, 4.579], [8.428, 4.776, 4.579], [9.073, 6.364, 3.661], [5.827, -0.0, 3.662], [6.472, 3.182, 1.829], [8.428, 3.182, 1.826], [9.073, 4.776, 0.918], [5.827, 4.775, 0.919], [6.472, 1.589, 4.579], [8.428, 1.588, 4.579], [9.063, 3.182, 3.663], [5.836, 3.182, 3.664], [1.287, 3.182, 7.325], [3.186, 3.182, 7.324], [3.873, 4.767, 6.414], [0.671, 4.738, 6.432], [1.29, 1.592, 10.073], [3.242, 1.591, 10.071], [3.873, 3.182, 9.15], [0.671, 3.182, 9.118], [1.29, 0.0, 7.324], [3.242, 0.0, 7.324], [3.873, 1.597, 6.414], [0.671, 1.626, 6.432], [1.29, 4.772, 10.073], [3.242, 4.773, 10.071], [3.882, 0.0, 9.157], [0.65, -0.0, 9.158], [6.473, 3.182, 7.325], [8.422, 3.182, 7.324], [9.073, 4.77, 6.412], [5.827, 4.771, 6.413], [6.472, 1.593, 10.073], [8.428, 1.594, 10.073], [9.073, 3.182, 9.155], [5.827, 3.182, 9.156], [6.472, 0.0, 7.323], [8.428, 0.0, 7.321], [9.073, 1.594, 6.412], [5.827, 1.593, 6.413], [6.472, 4.771, 10.073], [8.428, 4.77, 10.073], [9.063, 6.364, 9.158], [5.836, 0.0, 9.159], [1.257, 6.364, 12.87], [3.356, 6.364, 12.772], [3.91, 1.598, 11.912], [0.583, 1.696, 11.867], [1.242, 4.764, 15.712], [3.18, 4.681, 15.769], [3.922, 0.0, 14.771], [0.6, 0.0, 14.858], [1.284, 3.182, 12.86], [3.254, 3.182, 12.881], [3.91, 4.765, 11.911], [0.583, 4.668, 11.867], [1.242, 1.6, 15.712], [3.18, 1.683, 15.769], [3.854, 3.182, 14.762], [0.648, 3.182, 14.723], [6.509, 0.0, 12.848], [8.462, 0.0, 12.872], [9.026, 1.614, 11.92], [5.864, 1.597, 11.904], [6.507, 4.751, 15.694], [8.437, 4.753, 15.702], [9.019, 6.364, 14.768], [6.028, 6.364, 14.735], [6.459, 3.182, 12.879], [8.397, 3.182, 12.895], [9.026, 4.75, 11.92], [5.864, 4.767, 11.904], [6.507, 1.613, 15.694], [8.437, 1.611, 15.702], [9.064, 3.182, 14.737], [5.817, 3.182, 14.74], [1.257, 3.182, 18.514], [3.356, 3.182, 18.416], [3.91, 4.78, 17.555], [0.583, 4.878, 17.511], [1.242, 1.582, 21.356], [3.18, 1.499, 21.412], [3.922, 3.182, 20.415], [0.6, 3.182, 20.502], [1.284, -0.0, 18.504], [3.254, 6.364, 18.525], [3.91, 1.583, 17.555], [0.583, 1.486, 17.511], [1.242, 4.782, 21.356], [3.18, 4.865, 21.412], [3.854, 0.0, 20.406], [0.648, 0.0, 20.367], [6.509, 3.182, 18.492], [8.462, 3.182, 18.516], [9.026, 4.796, 17.564], [5.864, 4.779, 17.548], [6.507, 1.569, 21.338], [8.437, 1.571, 21.346], [9.019, 3.182, 20.411], [6.028, 3.182, 20.379], [6.459, 0.0, 18.523], [8.397, -0.0, 18.539], [9.026, 1.568, 17.564], [5.864, 1.585, 17.548], [6.507, 4.795, 21.338], [8.437, 4.793, 21.346], [9.064, 6.364, 20.381], [5.817, -0.0, 20.384]]}, "superlattice_after_relaxing": {"cell_A": [[10.362, 0.0, 0.0], [0.0, 6.364, 0.0], [0.0, 0.0, 22.276]], "symbols": ["Al", "N", "Ga", "N", "Ga", "N", "Ga", "N", "Ga", "N", "Ga", "N", "Ga", "N", "Ga", "N", "Ga", "N", "Ga", "N", "Ga", "N", "Ga", "N", "Ga", "N", "Ga", "N", "Ga", "N", "Ga", "N", "Al", "N", "Ga", "N", "Ga", "N", "Ga", "N", "Ga", "N", "Ga", "N", "Ga", "N", "Ga", "N", "Ga", "N", "Ga", "N", "Ga", "N", "Ga", "N", "Ga", "N", "Ga", "N", "Ga", "N", "Ga", "N", "In", "N", "Ga", "N", "Ga", "N", "In", "N", "Ga", "N", "Ga", "N", "Ga", "N", "Ga", "N", "Ga", "N", "Ga", "N", "Ga", "N", "Ga", "N", "Ga", "N", "Ga", "N", "Ga", "N", "Ga", "N", "In", "N", "Ga", "N", "Ga", "N", "In", "N", "Ga", "N", "Ga", "N", "Ga", "N", "Ga", "N", "Ga", "N", "Ga", "N", "Ga", "N", "Ga", "N", "Ga", "N", "Ga", "N", "Ga", "N", "Ga", "N"], "positions_A": [[1.28, 0.0, 1.862], [3.176, 0.0, 1.874], [3.859, 1.559, 0.933], [0.654, 1.537, 0.964], [1.282, 4.774, 4.577], [3.235, 4.768, 4.582], [3.869, -0.0, 3.679], [0.657, -0.0, 3.639], [1.281, 3.182, 1.822], [3.237, 3.182, 1.817], [3.859, 4.805, 0.933], [0.654, 4.827, 0.964], [1.282, 1.59, 4.577], [3.235, 1.596, 4.582], [3.874, 3.182, 3.657], [0.644, 3.182, 3.658], [6.461, -0.0, 1.813], [8.407, 6.364, 1.823], [9.066, 1.581, 0.904], [5.819, 1.585, 0.876], [6.467, 4.773, 4.572], [8.422, 4.774, 4.575], [9.063, 6.364, 3.656], [5.823, -0.0, 3.653], [6.46, 3.182, 1.798], [8.418, 3.182, 1.803], [9.066, 4.783, 0.904], [5.819, 4.779, 0.876], [6.467, 1.591, 4.572], [8.422, 1.59, 4.575], [9.055, 3.182, 3.649], [5.83, 3.182, 3.645], [1.281, 3.182, 7.296], [3.179, 3.182, 7.314], [3.868, 4.768, 6.417], [0.664, 4.742, 6.424], [1.286, 1.624, 10.041], [3.243, 1.608, 10.073], [3.872, 3.182, 9.133], [0.66, 3.182, 9.063], [1.282, -0.0, 7.325], [3.237, 0.0, 7.334], [3.868, 1.596, 6.417], [0.664, 1.622, 6.424], [1.286, 4.74, 10.041], [3.243, 4.756, 10.073], [3.874, -0.0, 9.173], [0.653, -0.0, 9.168], [6.469, 3.182, 7.327], [8.415, 3.182, 7.325], [9.067, 4.771, 6.413], [5.823, 4.773, 6.412], [6.471, 1.597, 10.092], [8.419, 1.598, 10.088], [9.07, 3.182, 9.156], [5.824, 3.182, 9.163], [6.468, -0.0, 7.335], [8.426, 0.0, 7.334], [9.067, 1.593, 6.413], [5.823, 1.591, 6.412], [6.471, 4.767, 10.092], [8.419, 4.766, 10.088], [9.061, 6.364, 9.178], [5.83, -0.0, 9.178], [1.25, 6.364, 12.838], [3.352, 6.364, 12.714], [3.921, 1.625, 11.896], [0.598, 1.716, 11.84], [1.254, 4.764, 15.716], [3.192, 4.688, 15.762], [3.916, 0.0, 14.731], [0.619, -0.0, 14.846], [1.292, 3.182, 12.866], [3.258, 3.182, 12.893], [3.921, 4.739, 11.896], [0.598, 4.648, 11.84], [1.254, 1.6, 15.716], [3.192, 1.676, 15.762], [3.864, 3.182, 14.768], [0.655, 3.182, 14.729], [6.521, 0.0, 12.865], [8.48, -0.0, 12.88], [9.036, 1.623, 11.933], [5.87, 1.601, 11.946], [6.511, 4.755, 15.7], [8.444, 4.756, 15.706], [9.035, 6.364, 14.773], [6.025, 6.364, 14.743], [6.47, 3.182, 12.909], [8.408, 3.182, 12.917], [9.036, 4.741, 11.933], [5.87, 4.763, 11.946], [6.511, 1.609, 15.7], [8.444, 1.608, 15.706], [9.073, 3.182, 14.75], [5.824, 3.182, 14.759], [1.256, 3.182, 18.56], [3.356, 3.182, 18.429], [3.913, 4.777, 17.554], [0.594, 4.869, 17.52], [1.248, 1.548, 21.39], [3.182, 1.482, 21.407], [3.922, 3.182, 20.436], [0.609, 3.182, 20.576], [1.292, -0.0, 18.503], [3.259, 6.364, 18.516], [3.913, 1.587, 17.554], [0.594, 1.495, 17.52], [1.248, 4.816, 21.39], [3.182, 4.882, 21.407], [3.864, 0.0, 20.39], [0.645, 0.0, 20.359], [6.515, 3.182, 18.49], [8.473, 3.182, 18.518], [9.037, 4.794, 17.563], [5.867, 4.776, 17.549], [6.509, 1.565, 21.319], [8.447, 1.566, 21.33], [9.026, 3.182, 20.413], [6.031, 3.182, 20.372], [6.463, -0.0, 18.511], [8.4, 0.0, 18.523], [9.037, 1.57, 17.563], [5.867, 1.588, 17.549], [6.509, 4.799, 21.319], [8.447, 4.798, 21.33], [9.065, 6.364, 20.359], [5.825, -0.0, 20.364]]}, "run_times": ["r²SCAN+rVV10 relaxation of a strained layer in VASP, 2 runs (32 atoms): 1,150 to 1,555 s each on 16 vCPUs (AMD EPYC, Intel Xeon).", "r²SCAN and HSE06 levels of a strained layer in VASP, 2 runs (32 atoms): 3,501 to 5,920 s each on 16 vCPUs (AMD EPYC, Intel Xeon).", "r²SCAN levels of a strained layer, without and with spin–orbit coupling, in VASP, 2 runs (32 atoms): 553 to 1,589 s each on 16 vCPUs (AMD EPYC, Intel Xeon).", "r²SCAN relaxation of the superlattice in VASP (128 atoms): 988 s on 60 vCPUs (Intel Xeon)."]}